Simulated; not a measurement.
{"formula": "KAgPuCl5", "space_group": "C2/c", "property": "magnetic ground state among collinear orders", "method": {"name": "r²SCAN+rVV10", "program": "dft", "known_error": "On compounds of Ce, Yb and the actinides in our tests, it told rightly whether a magnet has a net moment or is an antiferromagnet in 29 of 41, and gave moments to 30 of 43 that have no magnetic order."}, "notes": ["The moments are spins alone, and a site's is that within a sphere whose radius is about 0.4 of its atom's shortest bond.", "The values with spin–orbit coupling rest on a further run, with no atom moved and the spins started along c. All the others leave it out. A small change in an actinide's spin doesn't show that the coupling matters little.", "A partly filled 5f shell has several states in r²SCAN, and a calculation can end in one that is up to 0.1 eV per atom above the lowest, with another gap and another ranking of the magnetic orders.", "The moments on plutonium are the spins alone, without the orbital moment, which opposes the spin and is usually as large or larger. The real moments on plutonium, and their order, may be quite different, or they may vanish. With five 5f electrons plutonium's real moment is about 1 μB at most, and with six it is zero, so a larger spin here doesn't mean a larger real moment.", "r²SCAN puts the filled 5f levels of plutonium too high and the empty ones too low, so the real gap may be much wider than r²SCAN's, as it was by 1.5 to 2 eV in our tests of three dioxides.", "With spin–orbit coupling a gap in r²SCAN+rVV10 is usually too narrow, so it needn't be nearer the real one than the gap without."], "caution": "Some of these results are doubtful; see the notes after them.", "structure": {"cell": {"a": 8.529, "b": 12.079, "c": 9.712, "beta": 108.7}, "sites": [["K", "4e", 0, 0.3672, 0.25], ["Ag", "4e", 0, 0.6709, 0.25], ["Pu", "4a", 0, 0, 0], ["Cl", "4e", 0, 0.1057, 0.25], ["Cl", "8f", 0.1347, 0.1934, 0.6184], ["Cl", "8f", 0.1843, 0.4367, 0.9701]], "relaxed_in": "r²SCAN+rVV10", "starting_structure": "a calculated one from the Alexandria database"}, "values": {"magnetic_order": "ferromagnetic", "kind_of_order_is_decided_in_this_method": false, "net_moment_μB_per_formula_unit": 5.0, "magnetisation_T": 0.25, "site_moments_μB": {"Pu": 4.7}, "with_spin_orbit": {"sizes_of_spin_moments_μB": {"Pu": 4.54}, "net_spin_moment_μB_per_formula_unit": 4.86}, "without_it_on_the_same_k_points": {"sizes_of_spin_moments_μB": {"Pu": 4.7}, "net_spin_moment_μB_per_formula_unit": 5.0}, "list_of_orders": [{"order": "spins opposed in none of the Pu–Pu pairs at 4.86 Å and all at 7.39 Å", "energy_meV_per_magnetic_atom": 0.0}, {"order": "spins opposed in none of the Pu–Pu pairs at 4.86 Å and half at 7.39 Å", "energy_meV_per_magnetic_atom": 0.0}, {"order": "parallel spins", "energy_meV_per_magnetic_atom": 0}, {"order": "spins opposed in half of the Pu–Pu pairs at 4.86 Å and none at 7.39 Å", "energy_meV_per_magnetic_atom": 1.5}, {"order": "spins opposed in all of the Pu–Pu pairs at 4.86 Å and none at 7.39 Å", "energy_meV_per_magnetic_atom": 3.1}]}, "ground_state": {"method": "r²SCAN+rVV10", "program": "dft", "energy_above_hull_meV_per_atom": 83}, "notes_on_the_results": {"notes": ["By their coarse meshes of k-points, the list's energies can be several meV off.", "The magnetic order is undecided, since the lowest states are too close to rank with confidence. One of them has opposed spins and no net moment, and the values are for another.", "This is the lowest state found from 11 collinear starts. The list's distances and energies, per Pu, are from rougher runs with fewer k-points, on the structure relaxed from parallel spins. With the full k-points, and relaxed only where that promised a gain, the best other state lies 0.1 meV per Pu higher. In the rougher runs, an opposed order at +3.2 meV per Pu has a gap in r²SCAN+rVV10 that is 0.07 eV wider than parallel spins'. The list leaves out further states, from +1.5 up."]}}